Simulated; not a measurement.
{"formula": "Sb8Se3", "space_group": "R-3m", "property": "orbital make-up of the electronic states", "method": {"name": "r²SCAN+rVV10, with Löwdin's projections of the states", "program": "our DFT code", "known_error": "In our tests on 61 crystals, our DFT code and VASP agreed within 0.05 eV on a centre and 1 point on a share nine times in ten, but another choice of orbitals often changes a share by 10 to 60% of itself, and typically moves a centre by 0.1 eV, or by 0.3 for an early metal's d and 0.7 for a metal's p."}, "notes": ["Our DFT code projects the states on free atoms' orbitals, made orthogonal by Löwdin's method, and our own script averages over energy, so counts and shares are approximate.", "A shell's centre is the mean energy of the middle 80% of its filled states, over all its element's atoms, and its marks are the means around their 10% and 90% points. Its count includes its share of the bonds, so a formally empty shell has one too.", "Energies are from the Fermi level, and states are counted down to −17 eV. A shell may have gaps between its marks, so its centre is a mean and needn't be a level. Weight in a distant band can pull a mark far out, and the centre too.", "Densities of states are of both spins, and are converged to about 5%, except beside narrow peaks and in dips. Those at the Fermi level are averaged over about 0.1 eV, so beside a steep edge they take in its tail.", "The rest of the states lies in shells that aren't named, such as most elements' outer s, or in no orbital, as between the atoms.", "These states are calculated without spin–orbit coupling, which would split Sb 5p and Se 4p."], "caution": "The crystal's structure or ground state is in some doubt; see the notes after the results.", "structure": {"cell": {"a": 4.208, "c": 62.908}, "sites": [["Sb", "6c", 0, 0, 0.0906], ["Sb", "6c", 0, 0, 0.179], ["Sb", "6c", 0, 0, 0.3614], ["Sb", "6c", 0, 0, 0.4488], ["Se", "3a", 0, 0, 0], ["Se", "6c", 0, 0, 0.2819]], "relaxed_in": "r²SCAN+rVV10", "starting_structure": "a calculated one from the Alexandria database"}, "values": {"filled_shells": {"Sb 5s": {"electrons_per_atom": 1.8, "centre_eV": -9.33, "lower_mark_eV": -12.1, "upper_mark_eV": -3.5}, "Sb 5p": {"electrons_per_atom": 3.0, "centre_eV": -3.62, "lower_mark_eV": null, "upper_mark_eV": -1.3}, "Se 4p": {"electrons_per_atom": 4.4, "centre_eV": -3.68, "lower_mark_eV": -7.0, "upper_mark_eV": -1.5}}, "states_at_the_fermi_level_per_eV_per_atom": 0.058, "mean_states_per_eV_per_atom_in_ranges_from_the_fermi_level": {"−1.5 to 0 eV": 0.32, "−0.3 to 0 eV": 0.098, "0 to 0.3 eV": 0.15, "0 to 1.5 eV": 0.49}, "shares_at_the_fermi_level_percent": {"Sb 5p": 70, "Se 4p": 12, "Sb 5s": 10, "the rest": 7}, "states_at_the_fermi_level_per_eV_per_atom_of_its_element": {"Sb 5s": 0.008, "Sb 5p": 0.056, "Se 4p": 0.026}}, "ground_state": {"method": "r²SCAN+rVV10", "program": "our DFT code", "energy_above_hull_meV_per_atom": 19, "magnetic_order": "none"}, "notes_on_the_results": {"notes": ["Part of Sb 5p lies far down, among the s bands, which pull its lower mark down to −8.7 eV, so that isn't given as a value.", "Within 1.5 eV of the Fermi level the density of states, per eV and atom and averaged over about 0.1 eV, is highest (0.79) at the upper end of that range. Within 1.5 eV of the Fermi level it is lowest (0.047) at −0.05 eV.", "The remaining notes are on the crystal's structure and ground state.", "The ground state's bands, in r²SCAN+rVV10, touch or overlap only slightly, and that functional can close a real gap."]}, "run_times": {"this_property": ["Our DFT code, r²SCAN+rVV10 single point with density of states (11 atoms, 8×8×8 k-mesh, 18×18×18 k-mesh for the density of states): 81 s on 16 vCPUs (AMD EPYC)."]}}